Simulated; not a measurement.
{"material": "amorphous Ga₀.₆Zn₀.₄O₁.₃ on Si", "family": "amorphous insulators on silicon, germanium and other cubic channels", "design": {"channel": "Si", "host": "Ga", "guest": "Zn", "share": 0.4, "nitrogen": 0}, "what": "one periodic stack of amorphous Ga₀.₆Zn₀.₄O₁.₃ and Si(001), with two interfaces", "formula": "Ga36Zn24O94Si88", "method": "A stack is periodic, with two abrupt interfaces on Si(001), and has no native oxide, interlayer, hydrogen or fixed charge. The insulator has just enough extra anions to take the electrons of the faces' cut bonds. The insulator was melted and quenched between the faces by the learned potential PET-MAD, with every mass set to 25 u, under restraints that keep the channel whole, its back bonds free of anions, the anions apart and the film unpolarised. Then r²SCAN relaxed it for up to about eight steps at one k-point, with the channel's inner planes held, and lined up the two sides by the potentials at their atoms. The insulator's edges are medians over 6 cells of the glass alone, which PET-MAD quenched and r²SCAN relaxed. They are from PBE0 with 1/ε∞ of exact exchange, in one snapshot of PET-MAD's zero-point and 300 K vibrations. The channel's edges are HSE06's at r²SCAN's lattice, with the valence edge raised as spin–orbit coupling raises r²SCAN's. The code is our DFT code, but for the channel's lattice and spin–orbit shift and the glass's ε∞, which are VASP's.", "check_against_measurements": {"summary": "This method failed its check, against internal photoemission from one group on 12 channels and photoemission from seven groups on silicon. Between channels, a change in the insulator's conduction edge over the channel's valence edge was 0.68 eV off (root mean square), where 0.5 was allowed and predicting no change gives 0.70. A change of insulator was 0.69 eV off for electrons, against 0.64, and 0.87 for holes, against 0.92. Without silica, both were about twice as far off as predicting no change. Against internal photoemission, the conduction edges of insulators other than silica lay 0.5 eV too low on silicon, on average, and 0.5 eV too high on germanium. Barriers for holes were 0.7 eV too high on average, and Al₂O₃'s and HfO₂'s on silicon 0.9 to 2.3 eV too high. Nine of the alloy channels weren't compared, SiGe among them. The channel's gap, which the barrier for electrons subtracts, is unchecked, as are the density, the permittivity and the bonds.", "properties": {}}, "caveats": ["The potential feels no long-range field, and it sets where the ions near the interface end up, and so the interface's dipole. Melting eight pairs again in r²SCAN moved their mean barriers by up to 0.7 eV, and the standard errors leave that out.", "A stack has a gap if r²SCAN gives it over 0.3 eV at its one k-point. The others are averaged in, and the mean is unsound if they are the majority.", "By our own rule, a cell is partly crystallised if its cations' strongest Bragg peak is over half a perfect crystal's. Glassy ones have 0.15 to 0.4 of it, and some lie between.", "The hybrid's gaps of these glasses can miss those of real films by about 2 eV either way. Silica's is 9.9 eV against a measured 8.9 (Afanas'ev and Stesmans, 2000)."], "this_stack": {"electron_barrier_ev": null, "hole_barrier_ev": null, "r2scan_gap_at_one_k_point_ev": 0.04}, "mean_of_all_stacks": {"electron_barrier_ev": null, "hole_barrier_ev": null, "percent_with_a_gap": 30.0}, "partly_crystallised": false, "strongest_bragg_peak_of_the_cations": 0.303, "mean_atom_of_the_channel_faces": {"bonds_to_insulator_anions": 2.062, "bonds_to_insulator_cations": 0.0, "bonds_along_the_face": 0.0, "share_with_under_four_bonds": 0.0}, "largest_force_left_ev_angstrom": 0.103, "quench_ps": 15.6, "structure_from_learned_potential": {"lattice_angstrom": [[10.88, 0.0, 0.0], [0.0, 10.88, 0.0], [0.0, 0.0, 31.905]], "sites_fractional": [["Si", 0.9903, 0.9665, 0.4288], ["Si", 0.2625, 0.2724, 0.4326], ["Si", 0.9678, 0.4755, 0.4283], ["Si", 0.2769, 0.7649, 0.4271], ["Si", 0.467, 0.9891, 0.428], ["Si", 0.7736, 0.2582, 0.4228], ["Si", 0.4813, 0.4743, 0.4331], ["Si", 0.7663, 0.7765, 0.4255], ["Si", 0.1223, 0.3777, 0.3872], ["Si", 0.3624, 0.1288, 0.3854], ["Si", 0.1291, 0.8652, 0.384], ["Si", 0.3856, 0.6217, 0.3864], ["Si", 0.6224, 0.3714, 0.3859], ["Si", 0.8895, 0.1192, 0.3841], ["Si", 0.6228, 0.8874, 0.3856], ["Si", 0.8689, 0.624, 0.3849], ["Si", 0.0065, 0.2504, 0.3416], ["Si", 0.2455, 0.9994, 0.3415], ["Si", 0.9986, 0.745, 0.3416], ["Si", 0.251, 0.5024, 0.3434], ["Si", 0.4973, 0.2481, 0.3424], ["Si", 0.752, 0.0042, 0.3417], ["Si", 0.5043, 0.7516, 0.3426], ["Si", 0.7447, 0.4988, 0.342], ["Si", 0.125, 0.125, 0.2984], ["Si", 0.375, 0.375, 0.2984], ["Si", 0.125, 0.625, 0.2984], ["Si", 0.375, 0.875, 0.2984], ["Si", 0.625, 0.125, 0.2984], ["Si", 0.875, 0.375, 0.2984], ["Si", 0.625, 0.625, 0.2984], ["Si", 0.875, 0.875, 0.2984], ["Si", 0.0, 0.0, 0.2557], ["Si", 0.25, 0.25, 0.2557], ["Si", 0.0, 0.5, 0.2557], ["Si", 0.25, 0.75, 0.2557], ["Si", 0.5, 0.0, 0.2557], ["Si", 0.75, 0.25, 0.2557], ["Si", 0.5, 0.5, 0.2557], ["Si", 0.75, 0.75, 0.2557], ["Si", 0.125, 0.375, 0.2131], ["Si", 0.375, 0.125, 0.2131], ["Si", 0.125, 0.875, 0.2131], ["Si", 0.375, 0.625, 0.2131], ["Si", 0.625, 0.375, 0.2131], ["Si", 0.875, 0.125, 0.2131], ["Si", 0.625, 0.875, 0.2131], ["Si", 0.875, 0.625, 0.2131], ["Si", 0.0, 0.25, 0.1705], ["Si", 0.25, 0.0, 0.1705], ["Si", 0.0, 0.75, 0.1705], ["Si", 0.25, 0.5, 0.1705], ["Si", 0.5, 0.25, 0.1705], ["Si", 0.75, 0.0, 0.1705], ["Si", 0.5, 0.75, 0.1705], ["Si", 0.75, 0.5, 0.1705], ["Si", 0.125, 0.125, 0.1279], ["Si", 0.375, 0.375, 0.1279], ["Si", 0.125, 0.625, 0.1279], ["Si", 0.375, 0.875, 0.1279], ["Si", 0.625, 0.125, 0.1279], ["Si", 0.875, 0.375, 0.1279], ["Si", 0.625, 0.625, 0.1279], ["Si", 0.875, 0.875, 0.1279], ["Si", 0.0022, 0.9983, 0.085], ["Si", 0.2587, 0.2442, 0.0843], ["Si", 0.0032, 0.4958, 0.0829], ["Si", 0.2492, 0.7472, 0.0832], ["Si", 0.5022, 0.0014, 0.0838], ["Si", 0.7491, 0.2534, 0.0845], ["Si", 0.4996, 0.5016, 0.0847], ["Si", 0.7476, 0.7522, 0.0852], ["Si", 0.1338, 0.3644, 0.0415], ["Si", 0.3879, 0.1275, 0.0375], ["Si", 0.1239, 0.8737, 0.0397], ["Si", 0.3788, 0.6251, 0.0397], ["Si", 0.6289, 0.3839, 0.0411], ["Si", 0.877, 0.1264, 0.0446], ["Si", 0.6258, 0.8772, 0.0407], ["Si", 0.872, 0.6269, 0.0429], ["Si", 0.0103, 0.2333, 0.9996], ["Si", 0.2766, 0.9751, 0.9994], ["Si", 0.9708, 0.7671, 0.9987], ["Si", 0.2798, 0.4695, 0.9991], ["Si", 0.5022, 0.2768, 0.9939], ["Si", 0.7763, 0.9843, 0.001], ["Si", 0.4985, 0.7589, 0.9959], ["Si", 0.719, 0.5433, 0.9989], ["O", 0.2268, 0.4868, 0.5299], ["Ga", 0.7327, 0.8492, 0.7619], ["Zn", 0.9401, 0.3137, 0.7747], ["O", 0.2494, 0.8603, 0.8032], ["Ga", 0.7679, 0.1212, 0.7375], ["O", 0.0067, 0.9733, 0.5679], ["O", 0.8144, 0.1243, 0.5697], ["Ga", 0.1961, 0.3077, 0.8493], ["O", 0.3059, 0.2548, 0.5719], ["Zn", 0.8971, 0.6368, 0.5492], ["O", 0.4904, 0.7787, 0.9421], ["Ga", 0.6963, 0.2047, 0.8263], ["Zn", 0.2612, 0.7596, 0.6476], ["Ga", 0.7918, 0.1254, 0.9143], ["Zn", 0.204, 0.4194, 0.7626], ["Ga", 0.7527, 0.9628, 0.5668], ["Ga", 0.9697, 0.6577, 0.6499], ["O", 0.6896, 0.7235, 0.464], ["O", 0.8404, 0.9608, 0.7373], ["Ga", 0.5049, 0.7247, 0.8055], ["O", 0.777, 0.9084, 0.826], ["O", 0.3773, 0.0837, 0.7448], ["Zn", 0.9884, 0.868, 0.5191], ["O", 0.276, 0.6851, 0.8957], ["O", 0.9195, 0.559, 0.605], ["Zn", 0.2949, 0.0153, 0.841], ["Ga", 0.3584, 0.5332, 0.905], ["O", 0.3283, 0.4131, 0.8634], ["O", 0.4654, 0.0206, 0.8339], ["Ga", 0.8656, 0.6104, 0.9183], ["O", 0.804, 0.5726, 0.8562], ["Zn", 0.4739, 0.4154, 0.8274], ["O", 0.94, 0.824, 0.6504], ["O", 0.2083, 0.9259, 0.6343], ["O", 0.618, 0.6482, 0.9857], ["O", 0.0448, 0.7079, 0.5334], ["Zn", 0.995, 0.3952, 0.6036], ["Ga", 0.4247, 0.3247, 0.6062], ["O", 0.6396, 0.1233, 0.7766], ["O", 0.8781, 0.4788, 0.7829], ["Zn", 0.1485, 0.213, 0.6719], ["O", 0.7284, 0.0497, 0.9589], ["Ga", 0.2632, 0.0934, 0.598], ["O", 0.1686, 0.9497, 0.8779], ["O", 0.6965, 0.9087, 0.6179], ["Zn", 0.3187, 0.838, 0.9245], ["Ga", 0.7261, 0.5083, 0.8094], ["O", 0.3847, 0.3687, 0.9872], ["Zn", 0.4593, 0.94, 0.5326], ["Zn", 0.6107, 0.9443, 0.8586], ["Ga", 0.4335, 0.5358, 0.7436], ["Ga", 0.5974, 0.6913, 0.9084], ["O", 0.5701, 0.5656, 0.7952], ["O", 0.018, 0.5257, 0.4718], ["O", 0.2242, 0.708, 0.4692], ["O", 0.7241, 0.1686, 0.4591], ["O", 0.5462, 0.1991, 0.6129], ["O", 0.6455, 0.3625, 0.8307], ["O", 0.2478, 0.9916, 0.9485], ["Ga", 0.7904, 0.9334, 0.6668], ["O", 0.5152, 0.268, 0.6965], ["O", 0.5375, 0.4526, 0.5922], ["O", 0.0707, 0.7452, 0.7494], ["Ga", 0.0375, 0.9574, 0.6279], ["O", 0.9121, 0.0514, 0.653], ["O", 0.7632, 0.7456, 0.9044], ["O", 0.5699, 0.2652, 0.9495], ["O", 0.8752, 0.2435, 0.7234], ["Zn", 0.2057, 0.0507, 0.4997], ["Ga", 0.9012, 0.0331, 0.834], ["O", 0.5588, 0.8592, 0.7699], ["Zn", 0.4981, 0.8155, 0.695], ["Zn", 0.8502, 0.2178, 0.6628], ["O", 0.0009, 0.5063, 0.8983], ["O", 0.7997, 0.3299, 0.6166], ["Ga", 0.6892, 0.2363, 0.5833], ["O", 0.8085, 0.8279, 0.5373], ["Ga", 0.6728, 0.7278, 0.5198], ["O", 0.0975, 0.3996, 0.8105], ["O", 0.3587, 0.4441, 0.644], ["O", 0.6155, 0.0271, 0.5404], ["O", 0.0545, 0.123, 0.9687], ["O", 0.8757, 0.8778, 0.9872], ["O", 0.0879, 0.3751, 0.6547], ["Ga", 0.5376, 0.1264, 0.6664], ["O", 0.2161, 0.2264, 0.4808], ["Zn", 0.1892, 0.1158, 0.7648], ["O", 0.5298, 0.5193, 0.4772], ["O", 0.2997, 0.0081, 0.5478], ["O", 0.0544, 0.9897, 0.4757], ["O", 0.6992, 0.0877, 0.6844], ["O", 0.558, 0.7733, 0.8568], ["Ga", 0.4979, 0.0232, 0.7784], ["O", 0.6224, 0.2867, 0.5327], ["O", 0.2159, 0.2713, 0.7276], ["O", 0.7682, 0.5063, 0.9506], ["O", 0.3718, 0.8594, 0.9972], ["Ga", 0.241, 0.759, 0.7557], ["O", 0.9347, 0.0486, 0.8913], ["O", 0.3152, 0.1462, 0.6519], ["O", 0.466, 0.974, 0.6708], ["O", 0.2643, 0.5345, 0.7209], ["Zn", 0.1282, 0.6259, 0.9226], ["O", 0.8592, 0.1826, 0.8091], ["Zn", 0.0204, 0.9205, 0.7407], ["O", 0.8149, 0.2906, 0.9013], ["O", 0.402, 0.3848, 0.7707], ["O", 0.5303, 0.5327, 0.902], ["Ga", 0.2959, 0.993, 0.6861], ["O", 0.6809, 0.1006, 0.871], ["O", 0.1383, 0.6349, 0.6506], ["Ga", 0.7056, 0.6407, 0.6883], ["Ga", 0.9726, 0.3423, 0.9155], ["Ga", 0.9835, 0.1427, 0.5716], ["Ga", 0.6135, 0.1463, 0.4997], ["Zn", 0.6593, 0.3859, 0.9189], ["Ga", 0.4921, 0.5566, 0.6402], ["Ga", 0.822, 0.7476, 0.8442], ["O", 0.0261, 0.9732, 0.8021], ["Zn", 0.9334, 0.6321, 0.7518], ["Zn", 0.9886, 0.5345, 0.8354], ["O", 0.7284, 0.577, 0.5426], ["O", 0.9975, 0.7252, 0.8467], ["Ga", 0.2074, 0.4872, 0.6679], ["Zn", 0.582, 0.4624, 0.5293], ["O", 0.5451, 0.5739, 0.7015], ["O", 0.8672, 0.3668, 0.4391], ["O", 0.4331, 0.7184, 0.6384], ["O", 0.1041, 0.2471, 0.894], ["O", 0.1414, 0.0295, 0.7143], ["O", 0.4856, 0.0567, 0.4738], ["Ga", 0.1976, 0.327, 0.5325], ["O", 0.2364, 0.1723, 0.8188], ["O", 0.9579, 0.3464, 0.9718], ["O", 0.6589, 0.6282, 0.633], ["O", 0.1006, 0.1353, 0.6151], ["O", 0.3695, 0.662, 0.778], ["Zn", 0.5718, 0.7871, 0.6065], ["O", 0.3678, 0.8805, 0.4415], ["O", 0.7887, 0.7038, 0.7839], ["O", 0.8684, 0.6019, 0.6949], ["O", 0.6883, 0.8071, 0.7014], ["Zn", 0.7399, 0.4998, 0.6015], ["Ga", 0.1056, 0.851, 0.8336], ["Ga", 0.3887, 0.2543, 0.7308], ["O", 0.0357, 0.2947, 0.5523], ["Ga", 0.1399, 0.6021, 0.5023], ["O", 0.2447, 0.51, 0.9503], ["O", 0.373, 0.3703, 0.4413], ["O", 0.3145, 0.8225, 0.7083], ["Ga", 0.1016, 0.0695, 0.9159], ["O", 0.8792, 0.8691, 0.4414], ["O", 0.5347, 0.7825, 0.5467], ["O", 0.9918, 0.6936, 0.953]]}, "structure_after_r2scan": {"lattice_angstrom": [[10.88, 0.0, 0.0], [0.0, 10.88, 0.0], [0.0, 0.0, 31.905]], "sites_fractional": [["Si", 0.9883, 0.9666, 0.428], ["Si", 0.2621, 0.274, 0.4321], ["Si", 0.9649, 0.4753, 0.4287], ["Si", 0.2742, 0.7648, 0.4263], ["Si", 0.4657, 0.9867, 0.4271], ["Si", 0.7725, 0.2575, 0.4237], ["Si", 0.4793, 0.4756, 0.4318], ["Si", 0.7664, 0.7757, 0.4242], ["Si", 0.1207, 0.3785, 0.3876], ["Si", 0.3619, 0.1285, 0.3855], ["Si", 0.1274, 0.8658, 0.3835], ["Si", 0.383, 0.6215, 0.386], ["Si", 0.6217, 0.3705, 0.3863], ["Si", 0.8877, 0.1196, 0.3845], ["Si", 0.6221, 0.8867, 0.3853], ["Si", 0.8688, 0.6231, 0.3846], ["Si", 0.0055, 0.2501, 0.3419], ["Si", 0.2454, 0.9992, 0.3414], ["Si", 0.9978, 0.7444, 0.3414], ["Si", 0.2498, 0.5015, 0.3432], ["Si", 0.4971, 0.2482, 0.3425], ["Si", 0.7517, 0.0039, 0.3416], ["Si", 0.5033, 0.751, 0.3424], ["Si", 0.7443, 0.4977, 0.342], ["Si", 0.125, 0.125, 0.2984], ["Si", 0.375, 0.375, 0.2984], ["Si", 0.125, 0.625, 0.2984], ["Si", 0.375, 0.875, 0.2984], ["Si", 0.625, 0.125, 0.2984], ["Si", 0.875, 0.375, 0.2984], ["Si", 0.625, 0.625, 0.2984], ["Si", 0.875, 0.875, 0.2984], ["Si", 0.0, 0.0, 0.2557], ["Si", 0.25, 0.25, 0.2557], ["Si", 0.0, 0.5, 0.2557], ["Si", 0.25, 0.75, 0.2557], ["Si", 0.5, 0.0, 0.2557], ["Si", 0.75, 0.25, 0.2557], ["Si", 0.5, 0.5, 0.2557], ["Si", 0.75, 0.75, 0.2557], ["Si", 0.125, 0.375, 0.2131], ["Si", 0.375, 0.125, 0.2131], ["Si", 0.125, 0.875, 0.2131], ["Si", 0.375, 0.625, 0.2131], ["Si", 0.625, 0.375, 0.2131], ["Si", 0.875, 0.125, 0.2131], ["Si", 0.625, 0.875, 0.2131], ["Si", 0.875, 0.625, 0.2131], ["Si", 0.0, 0.25, 0.1705], ["Si", 0.25, 0.0, 0.1705], ["Si", 0.0, 0.75, 0.1705], ["Si", 0.25, 0.5, 0.1705], ["Si", 0.5, 0.25, 0.1705], ["Si", 0.75, 0.0, 0.1705], ["Si", 0.5, 0.75, 0.1705], ["Si", 0.75, 0.5, 0.1705], ["Si", 0.125, 0.125, 0.1279], ["Si", 0.375, 0.375, 0.1279], ["Si", 0.125, 0.625, 0.1279], ["Si", 0.375, 0.875, 0.1279], ["Si", 0.625, 0.125, 0.1279], ["Si", 0.875, 0.375, 0.1279], ["Si", 0.625, 0.625, 0.1279], ["Si", 0.875, 0.875, 0.1279], ["Si", 0.0003, 0.9997, 0.085], ["Si", 0.2579, 0.2446, 0.0842], ["Si", 0.0033, 0.4954, 0.0834], ["Si", 0.2478, 0.7486, 0.0835], ["Si", 0.5005, 0.0023, 0.0839], ["Si", 0.7492, 0.2531, 0.0851], ["Si", 0.499, 0.5015, 0.085], ["Si", 0.7469, 0.7528, 0.0855], ["Si", 0.1317, 0.3641, 0.0413], ["Si", 0.385, 0.1267, 0.0369], ["Si", 0.1221, 0.8753, 0.0399], ["Si", 0.3763, 0.6252, 0.0404], ["Si", 0.6289, 0.3822, 0.0418], ["Si", 0.8734, 0.1262, 0.0443], ["Si", 0.6231, 0.8774, 0.0413], ["Si", 0.8726, 0.6267, 0.0437], ["Si", 0.0067, 0.2337, 0.0001], ["Si", 0.2729, 0.9745, 0.9989], ["Si", 0.9672, 0.7708, 0.0003], ["Si", 0.2788, 0.4693, 0.0006], ["Si", 0.4998, 0.2765, 0.9957], ["Si", 0.7707, 0.9848, 0.0016], ["Si", 0.4984, 0.7559, 0.9973], ["Si", 0.718, 0.5431, 0.0011], ["O", 0.218, 0.4907, 0.5302], ["Ga", 0.7196, 0.8496, 0.7603], ["Zn", 0.9244, 0.3148, 0.7733], ["O", 0.2363, 0.8656, 0.8022], ["Ga", 0.7529, 0.1215, 0.736], ["O", 0.0027, 0.9767, 0.5664], ["O", 0.807, 0.1267, 0.5696], ["Ga", 0.1847, 0.3106, 0.8497], ["O", 0.2947, 0.2604, 0.5715], ["Zn", 0.8932, 0.6252, 0.544], ["O", 0.4935, 0.7758, 0.9431], ["Ga", 0.6837, 0.2041, 0.8254], ["Zn", 0.25, 0.7619, 0.6465], ["Ga", 0.7771, 0.1292, 0.9148], ["Zn", 0.1904, 0.423, 0.7629], ["Ga", 0.74, 0.9677, 0.5662], ["Ga", 0.959, 0.6594, 0.6475], ["O", 0.6927, 0.7193, 0.4629], ["O", 0.8257, 0.9607, 0.7346], ["Ga", 0.493, 0.7249, 0.8053], ["O", 0.7681, 0.9084, 0.8258], ["O", 0.3616, 0.0838, 0.7461], ["Zn", 0.9756, 0.87, 0.5179], ["O", 0.2729, 0.6851, 0.8982], ["O", 0.9116, 0.5584, 0.6027], ["Zn", 0.2852, 0.0188, 0.8429], ["Ga", 0.3525, 0.5315, 0.9064], ["O", 0.3191, 0.4149, 0.864], ["O", 0.4544, 0.0187, 0.834], ["Ga", 0.8627, 0.6155, 0.9211], ["O", 0.7947, 0.5712, 0.8529], ["Zn", 0.4623, 0.4151, 0.8273], ["O", 0.9298, 0.8255, 0.6487], ["O", 0.1963, 0.9277, 0.6344], ["O", 0.6151, 0.6454, 0.988], ["O", 0.0354, 0.7102, 0.5323], ["Zn", 0.9868, 0.3952, 0.6029], ["Ga", 0.4151, 0.3341, 0.6033], ["O", 0.6272, 0.1197, 0.776], ["O", 0.8648, 0.4793, 0.7793], ["Zn", 0.1354, 0.214, 0.6726], ["O", 0.7203, 0.047, 0.959], ["Ga", 0.2534, 0.1, 0.5978], ["O", 0.1508, 0.9587, 0.8762], ["O", 0.688, 0.9079, 0.6172], ["Zn", 0.3211, 0.8326, 0.929], ["Ga", 0.7148, 0.5071, 0.8069], ["O", 0.3864, 0.3729, 0.9871], ["Zn", 0.4516, 0.9469, 0.5318], ["Zn", 0.6014, 0.9437, 0.8577], ["Ga", 0.4223, 0.5372, 0.7434], ["Ga", 0.5929, 0.6887, 0.9075], ["O", 0.5587, 0.5678, 0.7935], ["O", 0.0102, 0.5266, 0.4733], ["O", 0.2219, 0.7118, 0.4693], ["O", 0.7246, 0.1705, 0.4614], ["O", 0.5344, 0.2106, 0.614], ["O", 0.6324, 0.3615, 0.8264], ["O", 0.2422, 0.9883, 0.9477], ["Ga", 0.7797, 0.9354, 0.6659], ["O", 0.5004, 0.2685, 0.6995], ["O", 0.5251, 0.4616, 0.5896], ["O", 0.0599, 0.7474, 0.7478], ["Ga", 0.0267, 0.9599, 0.6265], ["O", 0.9007, 0.0531, 0.652], ["O", 0.7582, 0.7416, 0.9032], ["O", 0.5666, 0.2615, 0.9507], ["O", 0.862, 0.2417, 0.7222], ["Zn", 0.1979, 0.053, 0.4996], ["Ga", 0.8891, 0.0361, 0.8343], ["O", 0.5472, 0.8593, 0.7701], ["Zn", 0.486, 0.8185, 0.6927], ["Zn", 0.8327, 0.2184, 0.6616], ["O", 0.9909, 0.5106, 0.8994], ["O", 0.7869, 0.3316, 0.6153], ["Ga", 0.6769, 0.2348, 0.5822], ["O", 0.7972, 0.8406, 0.5344], ["Ga", 0.6681, 0.7329, 0.5179], ["O", 0.0852, 0.4035, 0.8112], ["O", 0.3488, 0.4485, 0.6425], ["O", 0.6012, 0.0441, 0.5447], ["O", 0.0515, 0.1235, 0.969], ["O", 0.8709, 0.8788, 0.9876], ["O", 0.0783, 0.3765, 0.6544], ["Ga", 0.5214, 0.1332, 0.6665], ["O", 0.2127, 0.2288, 0.4804], ["Zn", 0.1739, 0.1133, 0.7663], ["O", 0.525, 0.5271, 0.4758], ["O", 0.292, 0.0139, 0.5481], ["O", 0.0497, 0.9914, 0.4754], ["O", 0.6856, 0.0923, 0.6824], ["O", 0.5486, 0.7713, 0.8567], ["Ga", 0.4842, 0.0218, 0.7783], ["O", 0.6113, 0.2913, 0.5322], ["O", 0.1993, 0.2712, 0.7291], ["O", 0.7648, 0.5087, 0.952], ["O", 0.3664, 0.8557, 0.9954], ["Ga", 0.2294, 0.7628, 0.7553], ["O", 0.9211, 0.0542, 0.8914], ["O", 0.3023, 0.1482, 0.6524], ["O", 0.4534, 0.9792, 0.6711], ["O", 0.2538, 0.5332, 0.72], ["Zn", 0.1245, 0.6249, 0.9251], ["O", 0.8463, 0.1841, 0.8082], ["Zn", 0.0059, 0.9216, 0.7394], ["O", 0.8027, 0.2941, 0.9016], ["O", 0.3854, 0.3883, 0.7715], ["O", 0.5251, 0.5299, 0.9027], ["Ga", 0.2823, 0.9942, 0.6858], ["O", 0.6698, 0.1017, 0.8705], ["O", 0.1279, 0.6361, 0.6492], ["Ga", 0.6936, 0.6408, 0.6879], ["Ga", 0.9609, 0.3452, 0.9162], ["Ga", 0.9756, 0.1447, 0.5702], ["Ga", 0.6062, 0.1501, 0.4993], ["Zn", 0.6518, 0.3889, 0.9226], ["Ga", 0.4817, 0.5608, 0.639], ["Ga", 0.8144, 0.7458, 0.8424], ["O", 0.0131, 0.9796, 0.8005], ["Zn", 0.9233, 0.6327, 0.7497], ["Zn", 0.9765, 0.535, 0.8357], ["O", 0.7222, 0.5818, 0.5418], ["O", 0.9889, 0.7278, 0.8447], ["Ga", 0.1975, 0.4892, 0.6668], ["Zn", 0.5765, 0.4659, 0.5269], ["O", 0.5336, 0.5737, 0.7007], ["O", 0.8646, 0.3671, 0.4401], ["O", 0.4234, 0.7227, 0.6373], ["O", 0.0923, 0.2513, 0.8941], ["O", 0.1288, 0.0314, 0.7142], ["O", 0.4863, 0.0505, 0.4739], ["Ga", 0.1889, 0.3309, 0.5307], ["O", 0.2284, 0.176, 0.8192], ["O", 0.9481, 0.3443, 0.9723], ["O", 0.6486, 0.629, 0.6323], ["O", 0.0901, 0.1383, 0.6148], ["O", 0.3571, 0.6651, 0.7772], ["Zn", 0.5641, 0.7868, 0.6046], ["O", 0.3672, 0.8785, 0.4409], ["O", 0.7805, 0.7071, 0.7817], ["O", 0.8576, 0.6046, 0.6927], ["O", 0.6732, 0.8076, 0.7002], ["Zn", 0.7312, 0.5028, 0.6003], ["Ga", 0.0929, 0.8575, 0.8326], ["Ga", 0.3718, 0.2545, 0.733], ["O", 0.0283, 0.2964, 0.5515], ["Ga", 0.135, 0.6068, 0.5013], ["O", 0.2393, 0.5079, 0.9517], ["O", 0.3732, 0.3701, 0.4423], ["O", 0.3037, 0.8242, 0.7075], ["Ga", 0.0889, 0.0723, 0.9157], ["O", 0.878, 0.8688, 0.4412], ["O", 0.5313, 0.7908, 0.5449], ["O", 0.9887, 0.6987, 0.9539]]}, "definitions": "The barrier for holes is the channel's valence edge less the insulator's, and that for electrons is the insulator's conduction edge less the channel's. By our own rule, the glass's valence edge passes over one filled level for every 20 anions, which in oxides usually puts it 0.2 to 0.7 eV under the highest, and with nitrogen can put it further. Its conduction edge passes over up to as many empty levels that are spread over fewer than ten atoms.", "notes_on_the_results": {"why_null": "Most of this design's stacks have no gap, so charge can cross their interfaces and pin the line-up. The mean barriers are left null, as are those of each stack with no gap."}, "run_times": ["r²SCAN and HSE06 on the channel's crystal in our DFT code (8 atoms): 26 s on 16 vCPUs (Intel Xeon).", "melt, quench and vibrations of the glass with PET-MAD, 6 runs (131 atoms): 2,308 to 2,856 s each on 4 vCPUs (AMD EPYC).", "r²SCAN relaxation of the glass in our DFT code, 6 runs (131 atoms): 234 to 1,365 s each on 16 vCPUs (AMD EPYC, Intel Xeon).", "levels of the glass in our DFT code, once with HSE06 and twice with dielectric-dependent PBE0, 6 runs (131 atoms): 646 to 1,236 s each on 16 vCPUs (Intel Xeon).", "melt and quench of the insulator on the channel with PET-MAD, 10 runs (242 atoms): 723 to 1,331 s each on 16 vCPUs (AMD EPYC, Intel Xeon).", "r²SCAN relaxation of the stack in our DFT code, 10 runs (242 atoms): 180 to 331 s each on 16 vCPUs (AMD EPYC, Intel Xeon)."]}